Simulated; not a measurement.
{"formula": "La2S3", "space_group": "Pnma", "property": "sound speeds, the Debye temperature, and rough estimates of the thermal conductivity", "method": {"name": "Christoffel's equation for sound, starting from the crystal as relaxed in vdW-DF3-opt2", "program": "VASP 6.6.1", "run_in": "vdW-DF3-opt2", "by_quantity": ["Debye temperature, longitudinal speed of sound, transverse speed of sound: vdW-DF3-opt2, from the elastic constants"], "in_general": "The elastic constants, from strained cells in the ground state's own method, give the speeds and the Debye temperature. Cahill's model gives the conductivity of a glass, and Slack's formula a rough one for the crystal, with no scattering calculated and the anharmonicity guessed from Poisson's ratio. In our test on 51 measured crystals, with r²SCAN's elastic constants, Slack's was typically off by a factor of 2.6, either way. The ground state's own program gives the stresses. Our own scripts fit the elastic constants to them, and apply the published formulas."}, "structure": {"cell": {"a": 7.544, "b": 4.137, "c": 15.749}, "sites": [["La", "4c", 0.1438, 0.25, 0.2046], ["La", "4c", 0.2646, 0.25, 0.9559], ["S", "4c", 0.0087, 0.25, 0.3899], ["S", "4c", 0.1458, 0.25, 0.78], ["S", "4c", 0.3712, 0.25, 0.567]], "relaxed_in": "vdW-DF3-opt2", "starting_structure": "a measured one from the Crystallography Open Database"}, "values": {"longitudinal_sound_speed_of_a_polycrystal_in_km/s": 4.97, "shear_sound_speed_of_a_polycrystal_in_km/s": 2.7, "Debye_mean_of_the_sound_speeds_in_km/s": 3.0, "highest_sound_speed_in_any_direction_in_km/s": 5.26, "lowest_sound_speed_in_any_direction_in_km/s": 2.43, "acoustic_impedance_of_a_polycrystal_in_MRayl": 25.1, "Debye_temperature_from_the_elastic_constants_in_K": 308, "least_lattice_thermal_conductivity_at_300_K_by_Cahill's_model_in_W/(m_K)": 0.63, "lattice_thermal_conductivity_at_300_K_by_Slack's_formula_in_W/(m_K)": 3.0}, "notes_on_the_results": {"notes": ["Sound, from the elastic constants by VASP's vdW-DF3-opt2: in a polycrystal 4.97 km/s lengthwise and 2.70 in shear, from a bulk modulus of 75.9 GPa, a shear modulus of 36.8 GPa and a density of 5.05 g/cm³. Its acoustic impedance is 25.1 MRayl.", "The three waves' speeds in km/s are 4.59, 2.93 and 2.76 along a; 5.24, 2.93 and 2.71 along b; 4.82, 2.76 and 2.71 along c. Over all directions they range from 2.43 to 5.26.", "Debye temperature: 308 K, from a mean speed of 3.00 km/s, which is over the single crystal's directions and weights the slowest waves most.", "Cahill's model gives 0.63 W/(m K) at 300 K for the conductivity that its lattice would have as a glass, which is roughly the least that it could have.", "Slack's formula gives 3 W/(m K) at 300 K, for 20 atoms in the primitive cell and a Grüneisen parameter of 1.72, which is only guessed from Poisson's ratio, 0.29. No scattering of phonons was calculated."]}, "run_times": {"this_calculation": ["The learned potential PET-OMat, finite-difference Hessian to precondition DFT's relaxation, 7 runs (20 atoms): 11 to 13 s each on 4 vCPUs (AMD EPYC), summing to 85 s.", "VASP, vdW-DF3-opt2 relaxation in a fixed cell for the elastic constants, 7 runs (20 atoms, 112 k-points): from 7.0 min (2 steps) to 17 min (3 steps) on 32 vCPUs, summing to 90 min.", "Together these used 48 vCPU-hours."]}}